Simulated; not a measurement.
{"formula": "PbZr3O7", "space_group": "P2_1/m", "property": "refractive index and optical absorption", "method": {"name": "r²SCAN by independent particles, moved to HSE06's gap, without excitons, local fields, phonons or spin–orbit coupling", "program": "dft", "known_error": "In our tests on 54 crystals with direct gaps over 1.2 eV, it missed the refractive index measured below the gap by 3% on average, while Abbe numbers were about a quarter too high, and absorption near the edge was often only half the measured."}, "notes": ["If p, d or f levels of Pb form a band edge, spin–orbit coupling mixes them, which can brighten a weak or forbidden transition, though not one that parity forbids, and can shrink the spread between polarisations.", "The onsets share the error of HSE06's gap. In our tests on 56 compounds of Tl, Pb or Bi, HSE06 without spin–orbit coupling missed the measured gap by 0.5 eV on average, and was usually too wide.", "Coordinates of k are in the reciprocal axes of the conventional cell.", "The remaining notes are on the crystal's structure and ground state.", "The gap in r²SCAN is typically 20 to 30% too narrow, by our tests.", "With spin–orbit coupling a gap in r²SCAN is usually too narrow, so it needn't be nearer the real one than the gap without."], "caution": "Some of these results are doubtful; see the notes after them.", "values": {"refractive_index_at_long_wavelengths": 2.09, "electronic_permittivity": 4.35, "refractive_index_at_589_nm": 2.14, "refractive_index_at_589_nm_by_polarisation": {"nearly perpendicular to the ab plane": 2.13, "along b": 2.13, "at 4° from a": 2.15}, "birefringence_at_long_wavelengths": 0.02, "birefringence_at_589_nm": 0.026, "abbe_number": 29, "onset_of_direct_absorption_at_1_per_μm_eV": 4.74, "onset_above_band_gap_eV": 0.5, "onset_of_direct_absorption_at_10_per_μm_eV": 5.19, "direct_absorption_at_589_nm_per_μm": 0, "efficiency_of_an_ideal_solar_cell_0.5_μm_thick_by_direct_absorption_percent": 0.0}, "structure": {"cell": {"a": 7.059, "b": 4.005, "c": 11.647, "beta": 97.64}, "sites": [["Pb", "2e", 0.0164, 0.25, 0.3705], ["Zr", "2e", 0.3125, 0.25, 0.9318], ["Zr", "2e", 0.4498, 0.25, 0.6061], ["Zr", "2e", 0.7623, 0.25, 0.8429], ["O", "2e", 0.0509, 0.25, 0.8592], ["O", "2e", 0.1561, 0.25, 0.5575], ["O", "2e", 0.2455, 0.25, 0.1087], ["O", "2e", 0.4475, 0.25, 0.7863], ["O", "2e", 0.5294, 0.25, 0.4312], ["O", "2e", 0.6391, 0.25, 0.0162], ["O", "2e", 0.7484, 0.25, 0.6712]], "relaxed_in": "r²SCAN", "starting_structure": "a guess, made by putting other elements into another crystal's structure, and relaxing or resizing it with learned potentials"}, "ground_state": {"method": "r²SCAN", "program": "dft", "energy_above_hull_meV_per_atom": 58, "magnetic_order": "none"}, "notes_on_the_results": {"notes": ["Every transition is moved up by 0.70 eV, which makes the least direct gap 4.57 eV, as in HSE06. The band gap in HSE06 is 4.25 eV, and without phonons nothing is absorbed between the two.", "The transition across r²SCAN's least direct gap, at the zone-boundary point k = (0.5, 0, 0), is forbidden or nearly so: its Kane energy 2|p|²/m is under 0.01 eV. The first transition at that point whose mean Kane energy is 1 eV or more lies 0.18 eV higher.", "Some polarisation reaches 1 per μm at 4.67 eV, and at 5.00 eV all of them do, a spread of 0.33 eV. The first polarisation lies at 4° from a and the last at 21° from c, 81° apart.", "Up to 12 eV, the mean ε₂, smoothed, has peaks of 8.4 at 6.9 eV and 4.6 at 10.5 eV.", "Spin–orbit coupling, which is left out, narrows the least direct gap by 0.28 eV, and may move the onsets by as much."]}, "run_times": {"this_property": ["HSE06 single point with band energies (22 atoms, 18 k-points, bands at 6 k-points): 27 s on 16 vCPUs (AMD EPYC).", "r²SCAN single point with independent-particle optics, 2 runs (22 atoms, 60 k-points): 33 s (1 k-point for the optics, 70 empty bands) and 10 min (99 empty bands) on 4 vCPUs (AMD EPYC).", "Together these used 50 vCPU-minutes."]}}